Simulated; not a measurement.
{"formula": "KSrPS4", "space_group": "Pnma", "property": "orbital make-up of the electronic states", "method": {"name": "r²SCAN+rVV10, with Löwdin's projections of the states", "program": "our DFT code", "known_error": "In our tests on 61 crystals, our DFT code and VASP agreed within 0.05 eV on a centre and 1 point on a share nine times in ten, but another choice of orbitals often changes a share by 10 to 60% of itself, and typically moves a centre by 0.1 eV, or by 0.3 for an early metal's d and 0.7 for a metal's p."}, "notes": ["Our DFT code projects the states on free atoms' orbitals, made orthogonal by Löwdin's method, and our own script averages over energy, so counts and shares are approximate.", "A shell's centre is the mean energy of the middle 80% of its filled states, over all its element's atoms, and its marks are the means around their 10% and 90% points. Its count includes its share of the bonds, so a formally empty shell has one too.", "Energies are from the valence-band top, and states are counted down to −17 eV. A shell may have gaps between its marks, so its centre is a mean and needn't be a level. Weight in a distant band can pull a mark far out, and the centre too.", "The shares of the highest filled and the lowest empty state are means over any states that are degenerate with them. Those within 0.3 eV can differ, since a flatter band nearby can outweigh that state.", "The empty d shell of Sr is projected on for the shares, and not for the counts.", "The d shell of Sr is wide enough to take in part of the neighbours' states, so its weight in the filled states can be too high.", "The remaining notes are on the crystal's structure and ground state.", "The gap in r²SCAN+rVV10 is typically 20 to 30% too narrow, by our tests."], "caution": "Some of these results are doubtful; see the notes after them.", "structure": {"cell": {"a": 16.677, "b": 6.62, "c": 6.549}, "sites": [["K", "4c", 0.2117, 0.25, 0.0235], ["Sr", "4c", 0.4768, 0.25, 0.21], ["P", "4c", 0.4014, 0.25, 0.7214], ["S", "4c", 0.0222, 0.25, 0.8435], ["S", "4c", 0.3305, 0.25, 0.4696], ["S", "8d", 0.1224, 0.5028, 0.3981]], "relaxed_in": "r²SCAN+rVV10", "starting_structure": "a measured one from the Crystallography Open Database"}, "values": {"filled_shells": {"K 3p": {"electrons_per_atom": 6.0, "centre_eV": -13.04, "lower_mark_eV": -13.1, "upper_mark_eV": -12.8}, "P 3p": {"electrons_per_atom": 2.8, "centre_eV": null, "lower_mark_eV": null, "upper_mark_eV": -4.3}, "S 3p": {"electrons_per_atom": 4.9, "centre_eV": -1.96, "lower_mark_eV": -5.3, "upper_mark_eV": -0.4}}, "shares_within_0.3_eV_of_the_valence_band_top_percent": {"S 3p": 95, "Sr 4d": 3, "the rest": 2}, "shares_within_0.3_eV_of_the_conduction_band_bottom_percent": {"S 3p": 41, "Sr 4d": 10, "P 3p": 2, "the rest": 48}, "shares_of_the_highest_filled_state_percent": {"S 3p": 97, "Sr 4d": 1, "the rest": 1}, "shares_of_the_lowest_empty_state_percent": {"S 3p": 39, "Sr 4d": 13, "P 3p": 1, "the rest": 47}}, "ground_state": {"method": "r²SCAN+rVV10", "program": "our DFT code", "energy_above_hull_meV_per_atom": 0, "magnetic_order": "none"}, "notes_on_the_results": {"notes": ["Part of P 3p lies far down, among the s bands, which pull its lower mark down to −12.5 eV, and can pull its centre too, which comes out at −7.52 eV, so neither is given as a value.", "The highest energy at which K 3p holds most of the states is −12.93 eV, and the next band begins 0.45 eV above that.", "The rest of the states lies in shells that aren't named, such as most elements' outer s, or in no orbital, as between the atoms. At the conduction-band bottom it is so large that the named shells are a poor description. Most metals' empty p shells aren't projected on, so their neighbours' counts and shares take in part of that weight."]}, "run_times": {"this_property": ["Our DFT code, r²SCAN+rVV10 single point with density of states, 2 runs (28 atoms, 48 k-points, 324-point k-mesh for the density of states): 59 to 70 s each on 16 vCPUs (AMD EPYC).", "Of these, the runs added for the analysis of the shells (methods run: r²SCAN+rVV10) used 19 vCPU-minutes.", "Of these, the runs added for the analysis of the band edges (methods run: r²SCAN+rVV10) used 16 vCPU-minutes.", "A calculation may also rest on runs that weren't added for it."]}}